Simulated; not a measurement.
{"formula": "CsNaTe", "space_group": "P4/nmm", "property": "point defect", "of": {"defect": "interstitial H"}, "method": {"name": "r²SCAN+rVV10 supercell at one k-point, searched from several starting structures in PBEsol, corrected for its size, and set against HSE06's band edges", "program": "VASP 6.6.1, with our DFT code for the band edges and the permittivity, and pydefect 0.10.1 for the correction", "known_error": "Hydrogen's levels were 0.07 eV from measured ones on average in eight semiconductors; formation energies were 0.5 eV off for Schottky and Frenkel pairs, nearly all in halides, and a like calculation of neutral oxygen vacancies was 0.8 eV off."}, "notes": ["Charges from +1 to −1 were calculated, in a supercell of 48 atoms whose images lie 13.6 Å apart. There, at one mean-value k-point, away from Γ, VASP relaxed ten defect structures with PBEsol, and then, with r²SCAN+rVV10, the best at each charge that the defect held. A relaxation stops, often at its first step in the second functional, once it is predicted to gain under 4 meV more in the first or 8 meV in the second, and that gain is counted. One that runs out of steps may have up to 50 meV left. The size correction (after Kumagai and Oba) uses a static permittivity of 7.3 to 7.6 by axis.", "H₂ is taken as no richer than at 1000 K and 1 bar, and all else is at 0 K.", "Only its likeliest places were calculated, so a lower one may have been missed. Only the nearest neighbours are listed, so longer bonds may be left out. HSE06 often makes so wide a gap too narrow, by a few tenths of an eV or, in the widest, by over 2 eV, so levels may lie further from one edge or both than is given, and one just inside the true gap may be missed. The edges' error also passes into the formation energies of charged states, and of those with a shallow or localised carrier.", "The remaining notes are on the crystal's structure and ground state.", "The gap in r²SCAN+rVV10 is typically 20 to 30% too narrow, by our tests.", "With spin–orbit coupling a gap in r²SCAN+rVV10 is usually too narrow, so it needn't be nearer the real one than the gap without."], "caution": "The crystal's structure or ground state is in some doubt; see the notes after the results.", "values": {"host_band_gap_eV": 2.9, "stable_charges": [1, -1], "transition_levels": [{"charges": "+1/-1", "above_valence_band_eV": 1.48, "below_conduction_band_eV": 1.42}], "formation_energy_with_fermi_level_at_valence_band_top_eV": {"+1": 0.65, "0": 2.52, "-1": 3.6}, "formation_energy_with_fermi_level_in_mid_gap_eV": 2.1, "growth_for_these_energies": {"favours_the_defect": "most", "chemical_potentials_from_elements_at_0_K_eV": {"H": -0.71}, "in_equilibrium_with": ["H₂ gas at 1000 K and 1 bar"]}, "capture_of_a_carrier": {"charge_before": 0, "captures": "electron", "zero_phonon_line_eV": 1.82, "relaxation_energy_eV": 2.0, "mean_phonon_energy_meV": null, "huang_rhys_factor": null, "classical_barrier_to_nonradiative_capture_eV": null, "emission_peak_if_radiative_eV": null, "emission_width_at_300_K_eV": null}}, "structure": {"origin_choice": 2, "cell": {"a": 5.278, "c": 8.508}, "sites": [["Cs", "2c", 0.25, 0.25, 0.3449], ["Na", "2a", 0.75, 0.25, 0], ["Te", "2c", 0.25, 0.25, 0.7998]], "relaxed_in": "r²SCAN+rVV10", "starting_structure": "a calculated one from the Materials Project"}, "ground_state": {"method": "r²SCAN+rVV10", "program": "our DFT code", "energy_above_hull_meV_per_atom": 0, "magnetic_order": "none"}, "notes_on_the_results": {"notes": ["Aligned by the mean electrostatic potential, HSE06's valence-band top lies 0.28 eV below r²SCAN+rVV10's, and its conduction-band bottom 0.02 eV above r²SCAN+rVV10's, whose gap is 2.59 eV with the supercell's settings. These values leave out spin–orbit coupling, which narrows the ground state's gap by 0.25 eV. Unless it is said below, a deep level stays put while those edges move, so its depth changes by that edge's shift.", "The level (+1/−1) takes more than one electron at once (negative U), and there the charge 0 lies 0.39 eV higher.", "At a charge of +1, it has 1 Te at 1.71 Å. At a charge of −1, it has 4 Cs at 2.76 to 2.81 Å.", "At a charge of 0 the defect can capture an electron from the conduction-band bottom, which frees 1.82 eV. The atoms then rearrange, by 9.7 amu^½ Å in mass-weighted distance, and give 2.00 eV to phonons, which is more than that, so it gives off no light. Of that relaxation, 0.15 eV is the correction for the cell's size, mostly for the ions' polarisation beyond it. The motion and its forces are only those within the cell. An atom moves by 1.5 Å or more, so that distance is too long if a like site lies nearer. By the forces that set off that motion, the phonons' mean energy is 51 meV, and so the Huang–Rhys factor is 39. The two states' parabolas cross 0.00 eV up, which is the classical barrier to capture without light. Any error in HSE06's gap passes into these energies. This capture is at the level (0/−1), 1.08 eV above the valence-band top and 1.82 eV below the conduction-band bottom. That isn't among the levels above, since the state at a charge of 0 misses being stable by 0.39 eV where it comes nearest. In that state, with one unpaired electron and 84% of the atoms' spin on one Te and one H, it has 2 Na at 2.13 Å, 1 Te at 2.25 Å and 1 Cs at 2.87 Å. One pair of parabolas doesn't describe so long a move, so the phonons' energy, the Huang–Rhys factor and the barrier can't be trusted. In our tests in GaN, this method's emission peaks were 0.15 to 0.9 eV too low.", "The remaining notes are on the crystal's structure and ground state.", "Learned potentials relaxed some other structures of this formula and put them higher, and DFT didn't calculate them, so one may still be lower."]}, "run_times": {"this_property": ["Our DFT code, r²SCAN single point, 2 runs (6 atoms): 7 s (36 k-points) and 8 s (150 k-points) on 4 vCPUs (AMD EPYC).", "Our DFT code, r²SCAN single point with band energies, 2 runs (6 atoms, 36 k-points): 8 s (bands at 12 k-points) and 12 s (bands at 46 k-points) on 4 vCPUs (AMD EPYC).", "Our DFT code, HSE06 single point with band energies (6 atoms, 75 k-points, bands at 2 k-points): 43 s on 16 vCPUs (Intel Xeon).", "Our DFT code, r²SCAN single point with band energies (6 atoms, 72 k-points, bands at 4 k-points): 13 s on 4 vCPUs (Intel Xeon).", "Our DFT code, r²SCAN DFPT Γ-point phonons, permittivity and Born charges with their ground state (6 atoms, 64 k-points, further k-points of its own for the field's response): 15 s on 16 vCPUs (AMD EPYC).", "pydefect, finite-size charge corrections, 12 runs: 2 to 3 s each on 4 vCPUs, summing to 32 s.", "Its runs, timed or not, include those on the perfect crystal, and any on an element, but not those behind its hull of competing phases."]}}